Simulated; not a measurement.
{"formula": "Sr4S3", "space_group": "R-3m", "property": "electric field gradients and quadrupole couplings", "method": {"name": "r²SCAN+rVV10", "program": "dft", "known_error": "In our tests on 74 crystals, 83 quadrupole couplings of various elements lay typically 10% from the measured ones, and within 25% four times in five, though small ones can be far off."}, "notes": ["The gradients are for atoms at rest. Vzz is the tensor's principal value of largest size. A coupling is the size of eQVzz/h, for the isotope's tabulated quadrupole moment Q (Stone, IAEA, INDC(NDS)-0833, 2021). A site's number counts its element's sites in the structure's order."], "caution": "Some of these results are doubtful; see the notes after them.", "structure": {"cell": {"a": 4.244, "c": 42.018}, "sites": [["Sr", "6c", 0, 0, 0.1243], ["Sr", "6c", 0, 0, 0.3745], ["S", "3a", 0, 0, 0], ["S", "6c", 0, 0, 0.2503]], "relaxed_in": "r²SCAN+rVV10", "starting_structure": "a guess, made by putting other elements into a known structure and scaling its cell"}, "values": {"sites": {"Sr1": {"Vzz_1e21_V_per_m2": -2.9, "asymmetry": 0.0, "isotope": "87Sr", "quadrupole_coupling_size_MHz": 21.4, "highest_NQR_line_MHz": 3.56}, "Sr2": {"Vzz_1e21_V_per_m2": -0.07, "asymmetry": 0.0, "isotope": "87Sr", "quadrupole_coupling_size_MHz": 0.553, "highest_NQR_line_MHz": 0.092}, "S1": {"Vzz_1e21_V_per_m2": 0.14, "asymmetry": 0.0, "Vzz_axis": "along c", "isotope": "33S", "quadrupole_coupling_size_MHz": 0.233, "highest_NQR_line_MHz": 0.116}, "S2": {"Vzz_1e21_V_per_m2": 0.18, "asymmetry": 0.0, "Vzz_axis": "along c", "isotope": "33S", "quadrupole_coupling_size_MHz": 0.303, "highest_NQR_line_MHz": 0.152}}}, "ground_state": {"method": "r²SCAN+rVV10", "program": "dft", "energy_above_hull_meV_per_atom": 44, "magnetic_order": "none"}, "notes_on_the_results": {"notes": ["By Löwdin's projections, S1's p orbital along the axis of Vzz holds 1.61 electrons, and the two across it 1.61 each on average; S2's p orbital along the axis of Vzz holds 1.61 electrons, and the two across it 1.62 each on average. These counts move charge from anions to cations, so they compare only between sites with like neighbours, and to about 0.03 electron. In our tests an imbalance of under 0.2 electron followed the gradient poorly.", "At Sr1 and Sr2, a coarser mesh of k-points may change the gradient by up to a quarter, or by 0.04 × 10²¹ V/m² where it is small."]}, "run_times": {"this_property": ["r²SCAN+rVV10 single point with electric field gradients, 2 runs (7 atoms): 8 s (1,024 k-points) and 11 s (2,000 k-points) on 16 vCPUs (AMD EPYC).", "r²SCAN+rVV10 single point (7 atoms, 432 k-points): 17 s on 4 vCPUs (AMD EPYC).", "Together these used 6.2 vCPU-minutes."]}}